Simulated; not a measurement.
{"formula": "Se", "space_group": "C222_1", "property": "spin–orbit splittings at the band edges", "method": {"name": "r²SCAN with spin–orbit coupling", "program": "dft", "known_error": "In our tests on 11 semiconductors with no atom heavier than tellurium, r²SCAN's split-off energies were typically 5% under the measured ones (in Carrier and Wei, arXiv:cond-mat/0403409), while its gaps are usually too narrow, and its spin splittings have had only one test against measurement (Sakano et al., arXiv:1205.3005)."}, "notes": ["The bands, and so the gap, were made self-consistent with spin–orbit coupling, with no atom moved.", "Coordinates of k are in the reciprocal axes of the conventional cell.", "The remaining notes are on the crystal's structure and ground state.", "The crystal's relaxation began in space group C2 with 4 atoms in the primitive cell, and ended within 0.03 Å of the higher symmetry of space group C222_1.", "The gap in r²SCAN+rVV10 is typically 20 to 30% too narrow, by our tests."], "caution": "The crystal's structure or ground state is in some doubt; see the notes after the results.", "structure": {"cell": {"a": 5.477, "b": 8.5, "c": 5.02}, "sites": [["Se", "8c", 0.1932, 0.1049, 0.1689]], "relaxed_in": "r²SCAN+rVV10", "starting_structure": "a calculated one from the Alexandria database"}, "values": {"r²SCAN_gap_without_the_coupling_eV": 1.51, "r²SCAN_gap_with_the_coupling_eV": 1.41, "valence_top_at": "near k = (0, 1, 0.47)", "conduction_bottom_at": "near k = (0.43, 0.42, 0)", "valence_spin_splitting_meV": 32, "valence_spin_splitting_coefficient_α_eV_Å": 0.43, "conduction_spin_splitting_meV": 68}, "measured": ["Measured on Se (gray, helical chains, P3121): band gap 1.84 eV.", "Measured on Se (grey selenium): band gap 1.8 eV (300 K).", "Measured on Se (P3121): band gap 1.74 eV."], "ground_state": {"method": "r²SCAN+rVV10", "program": "dft", "energy_above_hull_meV_per_atom": 39, "magnetic_order": "none"}, "notes_on_the_results": {"notes": ["Without the coupling, neither edge is a threefold level that lies clear of the other bands, so no split-off energy is given.", "Spins at the valence edge: the band's two branches lie 32 meV apart. The edge lies 0.039 Å⁻¹ from the zone-boundary point k = (0, 1, 0.5), where time reversal makes them meet, and 10.0 meV higher than the band there. Near that point they part by 2αk, with a linear coefficient α of 0.43 eV Å along [0 0 1] and next to nothing across it. The spins keep mostly to one axis, along [0 0 1]. Their component along it makes up 100% of their squared length, with each direction of k weighted by its splitting squared. Rashba's pattern makes up 0% of the spins' squared length, with the same weights.", "Spins at the conduction edge: the band's two branches lie 68 meV apart. The edge lies 0.101 Å⁻¹ from the zone-boundary point k = (0.5, 0.5, 0), where time reversal makes them meet, and 38 meV lower than the band there. The mean of the two branches is lower at the edge too, and without the coupling the edge already lies 0.09 Å⁻¹ from that point. So it has been moved by something besides the splitting, and no linear coefficient describes it. Close to that point the band's branches part by 2αk, with α of 0.63 eV Å roughly along [1 0 0], 0.12 along [0 0 1], and 0.07 at right angles to both, which doesn't count as the edge's.", "The remaining notes are on the crystal's structure and ground state.", "Another structure of this formula, a measured one (COD 9008579) in space group P3_221, lies 39 meV per atom below the crystal."]}, "run_times": {"this_property": ["r²SCAN single point, 2 runs (4 atoms): 6 s (72 k-points) and 12 s (360 k-points) on 4 vCPUs (AMD EPYC).", "r²SCAN single point with band energies, 6 runs (4 atoms, 72 k-points): from 7 s (bands at 17 k-points) to 14 s (bands at 101 k-points) on 4 vCPUs (AMD EPYC), summing to 58 s.", "r²SCAN+SOC single point with band energies (4 atoms, 72 k-points, with a search for the band edges over many further k-points): 12 s on 16 vCPUs (AMD EPYC).", "Together these used 8.3 vCPU-minutes."]}}